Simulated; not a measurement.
{"property": "capture of carriers at a defect's level", "host": "α-Al₂O₃", "formula": "Al2O3", "space_group": "R-3c", "defect": "an interstitial O", "symbol": "O_i", "level": "(-1/-2)", "series": ["Capture at the levels of O_i in α-Al₂O₃", "Capture at the (-1/-2) level of O_i in α-Al₂O₃, alone and with a neighbouring defect", "Capture at the (-1/-2) level of interstitials in α-Al₂O₃", "Capture at the (-1/-2) level of interstitial O, in several hosts"], "method": "Every value is calculated by DFT, and not measured, in our plane-wave PAW DFT code. Each is under its method's name: the screened hybrid HSE06; DD-r²SCAN, which is r²SCAN with a share of 1/ε∞ = 0.322 of unscreened exact exchange; the middle-range hybrid HISS; or plain r²SCAN, whose gap is too narrow. The cell has 190 sites, on r²SCAN's lattice, with one mean-value k-point and smooth cutoffs centred on 510 eV (HSE06 and HISS) and 540 eV (DD-r²SCAN and r²SCAN). Each charge's start came from a search of many sites, shapes and spins in r²SCAN and HSE06, on an earlier build. HSE06 relaxed those starts. To find two states that a downhill path joins, one charge's structure is then given the other charge and relaxed. Each method relaxed both states at those spins, and followed each along the line through the minima, with closed shells kept unpolarised. Lower electronic states were searched for at both minima's structures, and not at the other points. The points take a looser SCF tolerance than the default, which moved a test's energy by under 0.2 meV. Where the carrier leaves its orbital on the defect, the difference of the two curves is extended as a straight line. Levels have Kumagai and Oba's correction (Phys. Rev. B 89, 195205), and count from that method's own band edges. The ions beyond the cell are added, as a second vibration that a point charge displaces, to the relaxation energies, Huang–Rhys factors, light, barriers and cross-sections. Cross-sections follow Alkauskas, Yan and Van de Walle (Phys. Rev. B 90, 075202), on each method's anharmonic curves. All take HSE06's electron–phonon coupling with the bands within 26 meV of the edge, uncorrected for the cell's charge, and a point charge's Sommerfeld factor at HSE06's harmonic mean mass. That analysis is by our own code. There is no spin–orbit coupling, dispersion term, vibrational entropy or narrowing of the gap by vibrations.", "lab_check": {"result": "This kind missed most of the marks that were set before it was compared with measurements. Only its levels passed. The figures are HSE06's, mostly for Si, Ge and GaN, and no gate oxide or silicon nitride was checked.", "levels": "Passed in HSE06 and DD-r²SCAN, and missed in the other two. 55 of 57 were found, and missed by 0.13 eV on average (10% of the gap), and by up to 0.67. DD-r²SCAN's missed by 0.13, HISS's by 0.18 and r²SCAN's by 0.28. Differences within a host missed by 0.14 eV, which is 90% of their mean size, though those over 0.2 eV had the right sign in 93% of pairs. The only three in oxides (Ga₂O₃ and ZnO) were all about 0.4 eV too shallow (34 to 71% of their depth). HSE06's gaps of GaN and AlN are 8% too narrow, and the other hybrids' 5 to 16% too wide. Oxides' gaps may be further off.", "relaxation_energies": "Missed. 20 were too large by 0.17 eV on average (53% of the measured mean), as an offset and not a factor, and the other hybrids' were larger still. In GaN about 0.07 eV of that comes from how the measured ones are defined. Changes within a host were good to 28%, and those over 0.1 eV had the right sign in 96% of pairs. Ten phonon energies were 37% too low, largely as they leave out the ions beyond the cell.", "light": "Missed. All 16 energies were too low, by 0.45 eV on average (17%; DD-r²SCAN's missed by 12% and HISS's by 11%) and by up to 1.3 in ZnO, though changes over 0.2 eV within a host all had the right sign. Ten widths in GaN were within 11% on average, but their order was unreliable.", "cross_sections": "Missed badly. 30 of 44 got a value. The 16 that release under three times their relaxation energy were off by a median factor of 10, and by up to 10⁵. The other 14 were off by a median factor of about 6,000, and by up to 10¹⁰ or more, nearly all too low, as were all 7 at attractive centres.", "barriers": "Missed. The cross-sections' own had a value for only 11, which missed by 0.02 eV on average, or as much as their size. Of the 16 classical barriers on the curves, 8 were under 0.1 eV, and the rest were 0.12 to 2.3 eV. So a high barrier or a small cross-section here doesn't show that the real capture is slow."}, "known_error": "A random sample, of 69 levels of 25 defects, was repeated in HSE06 in a cell about twice as large, at one k-point. In gaps over 2 eV the levels moved by 0.3% of the gap on average, the relaxation energies by 1.5% of their mean and the barriers by 5% of theirs. In narrower gaps those were 1.3%, 7% and 27%, the last mostly in a few cases. Cross-sections typically moved under twofold, but at worst by over 10⁵ (in Ge). By the later, fuller set of those repeats, about one in nine distances between the minima, and one in seven Huang–Rhys factors, moved by 10% or more. Searching 26 crossings in all coordinates changed their barriers by about 20% of their mean, and lowered 5 by over 0.1 eV. In a small cell, VASP's HSE06 repeated 172 sums of the two relaxation energies to 0.3% of their mean in the wider gaps, and to 0.5% in the narrower. In one more it ended in another electronic state, and was 55% higher. A barrier that rests on an extended curve is rough. Searching 61 defects again, with three times the random moves, found a lower state at 7 of their 183 stable charges (4%).", "definitions": "Q is the mass-weighted distance along the straight line from the higher charge's minimum (x = 0) to the lower's (x = 1). A charge's relaxation energy is its energy at the other's structure above its own minimum. Its phonon energy is from the cell's curvature along Q about that minimum, and its Huang–Rhys factor counts the phonons in its relaxation. A barrier on the curves is the least classical energy at which the two states meet, with the carrier at its band's edge. Tunnelling or a crossing off the line can make a real activation energy far lower, and a repulsive centre's field adds to it. Marcus's is (released − λ)²/4λ, for the mean relaxation energy λ, where the two are within twofold. A capture is inverted if it releases more than the final charge's relaxation energy. Light's energies are vertical ones, between the level and that band's edge. They're given where they lie in the gap and both charges keep the carrier on the defect, and don't show that it glows. A width is at half height, for a Gaussian. It takes one vibration along the line for all those in the cell, and so is narrower than they would give wherever soft and stiff ones both take part. A cross-section is for direct capture by many phonons alone, into one final structure, and is the coefficient over √(3kT/m), with the density-of-states mass. It leaves out capture through excited or hydrogen-like states, other vibrations, Auger capture and light, so a real one can be far larger. The carrier is taken to be in its band, though many oxides trap holes by themselves. A host's atom between the sites, with an empty site beside it, has sometimes just swung aside by about 1 Å, with its bonds whole. A small v is a vacancy.", "notes_with_values_in_HSE06_unless_they_name_another_method": ["Some of these results are doubtful; see the notes after them."], "band_gap_eV": {"HSE06": 8.11, "DD-r²SCAN": 10.15, "HISS": 9.45, "r²SCAN": 7.15}, "level_above_valence_band_eV": {"HSE06": 3.83, "DD-r²SCAN": 4.85, "HISS": 4.32, "r²SCAN": 3.14}, "distance_between_the_minima_u½Å": {"HSE06": 3.46, "DD-r²SCAN": 3.71, "HISS": 3.63, "r²SCAN": 3.4}, "longest_move_of_an_atom_Å": {"HSE06": 0.36, "DD-r²SCAN": 0.39, "HISS": 0.38, "r²SCAN": 0.35}, "part_of_each_relaxation_energy_from_ions_beyond_the_cell_eV": 0.39, "states": [{"charge": -1, "net_spin_μB": 1, "structure_in_HSE06": "One O lies 0.95 Å from a 4-fold site of O, with 3 Al at 1.84 to 1.99 Å and 3 O at 1.86 to 2.33 Å. Of the host's other atoms, these have drawn apart: Al–O from 1.97 to 2.79 Å.", "relaxation_energy_eV": {"HSE06": 2.69, "DD-r²SCAN": 3.05, "HISS": 3.0, "r²SCAN": 2.36}, "phonon_energy_meV": {"HSE06": 45, "DD-r²SCAN": 46, "HISS": 46, "r²SCAN": 45}, "Huang_Rhys_factor": {"HSE06": 54.0, "DD-r²SCAN": 62.0, "HISS": 61.0, "r²SCAN": 48.0}}, {"charge": -2, "net_spin_μB": 0, "structure_in_HSE06": "One O lies between the sites, with 4 Al at 1.86 to 1.95 Å and 4 O at 2.15 to 2.42 Å. One O lies between the sites, with 4 Al at 1.86 to 1.94 Å and 4 O at 2.15 to 2.42 Å. A 4-fold site of O is empty, 1.12 Å from the O and 1.11 Å from the O. Those two atoms are 2.15 Å apart.", "relaxation_energy_eV": {"HSE06": 2.98, "DD-r²SCAN": 3.23, "HISS": 3.21, "r²SCAN": 2.87}, "phonon_energy_meV": {"HSE06": 50, "DD-r²SCAN": 51, "HISS": 51, "r²SCAN": 50}, "Huang_Rhys_factor": {"HSE06": 55.0, "DD-r²SCAN": 59.0, "HISS": 59.0, "r²SCAN": 53.0}}], "electron_capture": {"reaction": "O_i(-1) + e⁻ → O_i(-2)", "centre": "repulsive", "energy_released_eV": {"HSE06": 4.28, "DD-r²SCAN": 5.3, "HISS": 5.13, "r²SCAN": 4.01}, "Marcus's_barrier_eV": {"HSE06": 0.19, "DD-r²SCAN": 0.37, "HISS": 0.33, "r²SCAN": 0.19}, "emitted_light_eV": {"HSE06": 1.3, "DD-r²SCAN": 2.07, "HISS": 1.92, "r²SCAN": 1.14}, "its_width_at_0_K_eV": {"HSE06": 0.88, "DD-r²SCAN": 0.88, "HISS": 0.89, "r²SCAN": 0.86}, "absorbed_light_that_frees_the_carrier_eV": {"HSE06": 6.97, "DD-r²SCAN": 8.35, "HISS": 8.13, "r²SCAN": 6.37}, "doubts_on_the_cross_section": "The coupling along the line is very weak, as it is where symmetry forbids it, so other vibrations, or a band just past the edge, may carry the capture. With the coupling at O_i(-1) instead, HSE06 gives 1.6e-24 cm².", "direct_multiphonon_cross_section_at_300_K_cm²": {"HSE06": 4.6e-22, "DD-r²SCAN": 1.4e-24, "HISS": 6.1e-24, "r²SCAN": 1.1e-21}, "its_range_among_the_hybrids_in_decades": 2.5, "in_HSE06": {"coupling_eV_per_u½Å": 0.0006, "coupling_taken_at": "O_i(-2)", "Sommerfeld_factor_at_300_K": 0.011, "coefficient_at_300_K_cm³_per_s": 8.6e-15, "cross_section_cm²": {"150 K": 6e-23, "450 K": 1.7e-21}, "its_activation_energy_near_300_K_eV": 0.08}}, "hole_capture": {"reaction": "O_i(-2) + h⁺ → O_i(-1)", "centre": "attractive", "energy_released_eV": {"HSE06": 3.83, "DD-r²SCAN": 4.85, "HISS": 4.32, "r²SCAN": 3.14}, "barrier_rests_on_an_extended_curve_in": "HSE06, DD-r²SCAN, HISS and r²SCAN", "barrier_on_the_curves_eV": {"r²SCAN": "0.0 to 0.2, by where the extension begins"}, "Marcus's_barrier_eV": {"HSE06": 0.09, "DD-r²SCAN": 0.23, "HISS": 0.12, "r²SCAN": 0.03}, "emitted_light_eV": {"HSE06": 1.15, "DD-r²SCAN": 1.8, "HISS": 1.31, "r²SCAN": 0.78}, "its_width_at_0_K_eV": {"HSE06": 0.74, "DD-r²SCAN": 0.8, "HISS": 0.8}, "absorbed_light_that_frees_the_carrier_eV": {"HSE06": 6.81, "DD-r²SCAN": 8.08, "HISS": 7.53, "r²SCAN": 6.01}, "doubts_on_the_cross_section": "With the coupling at O_i(-2) instead, HSE06 gives 4.2e-17 cm². An attractive centre often captures much faster through its hydrogen-like states.", "direct_multiphonon_cross_section_at_300_K_cm²": {"HSE06": 5.1e-15, "DD-r²SCAN": 4.5e-17, "HISS": 2.8e-15}, "its_range_among_the_hybrids_in_decades": 2.1, "in_HSE06": {"coupling_eV_per_u½Å": 0.026, "coupling_taken_at": "O_i(-1)", "Sommerfeld_factor_at_300_K": 31.0, "coefficient_at_300_K_cm³_per_s": 4.1e-08, "cross_section_cm²": {"150 K": 6.2e-15, "450 K": 6.3e-15}, "its_activation_energy_near_300_K_eV": 0.01}}, "agreement_between_methods": {"the_level_lies": {"in the gap's lower half": "HSE06, DD-r²SCAN, HISS and r²SCAN"}, "the_lower_barrier_on_the_curves_is": {"neither, within 0.05 eV or both too high": "HSE06 and DD-r²SCAN", "the hole's": "HISS"}, "the_electron's_capture_is": {"inverted": "HSE06, DD-r²SCAN, HISS and r²SCAN"}, "the_hole's_capture_is": {"inverted": "HSE06, DD-r²SCAN, HISS and r²SCAN"}, "range_of_λ_among_the_hybrids_as_percent_of_its_mean": 10}, "atoms_in_HSE06": {"orbital_that_takes_the_carrier": "By Löwdin's projections at x = 0.5 and one k-point, which can make like atoms differ, it has 40% on O1 (mostly p), 40% on O2 (mostly p), 5% on O3 (mostly p) and 5% on O5 (mostly p), and 0% on the half of the atoms that is furthest from the defect.", "bonds_and_near_distances_that_change_most_Å_from_-1_to_-2": ["Al5–O2 2.483 → 1.943", "O1–Al4 2.481 → 1.946", "Al5–O8 2.014 → 2.360", "Al4–O7 2.015 → 2.357", "Al5–O9 2.026 → 2.349", "Al4–O6 2.021 → 2.327"], "columns": "atom | place at x = 0, in Å from the defect's middle | move to x = 1, in Å | moments at x = 0 and 1, in μB | Bader charges likewise", "nearest_atoms": ["O1 | 0.00 0.00 0.00 | -0.10 0.01 -0.18 | 0.43 0.00 | -1.32 -1.71", "Al1 | 1.66 0.48 -0.65 | -0.01 -0.01 -0.01 | 0.00 0.00 | 2.58 2.58", "Al2 | -0.68 -0.78 1.53 | 0.03 0.06 -0.10 | 0.01 0.00 | 2.59 2.59", "O2 | 0.00 1.09 1.51 | -0.10 -0.02 0.18 | 0.43 0.00 | -1.32 -1.71", "Al3 | -0.68 1.87 -0.02 | 0.03 -0.06 0.10 | 0.01 0.00 | 2.59 2.59", "O3 | 1.04 -1.03 -1.59 | 0.12 -0.05 -0.01 | 0.04 0.00 | -1.71 -1.73", "O4 | -1.58 0.69 -1.57 | -0.12 0.05 -0.06 | 0.01 0.00 | -1.72 -1.72", "Al4 | -0.71 -0.81 -2.23 | 0.09 0.12 0.32 | 0.01 0.00 | 2.59 2.59", "O5 | 1.04 2.12 3.10 | 0.11 0.04 0.01 | 0.04 0.00 | -1.71 -1.73", "O6 | 0.00 -2.11 -3.61 | 0.02 -0.02 -0.02 | 0.00 0.00 | -1.72 -1.72", "Al5 | -0.71 1.90 3.75 | 0.09 -0.13 -0.32 | 0.01 0.00 | 2.59 2.59", "O7 | -2.19 -0.85 -3.60 | -0.04 0.01 -0.04 | 0.00 0.00 | -1.73 -1.72", "O8 | -2.18 1.94 5.12 | -0.04 0.00 0.04 | 0.00 0.00 | -1.73 -1.72", "O9 | 0.00 3.20 5.13 | 0.03 0.03 0.02 | 0.00 0.00 | -1.72 -1.72"]}, "curves_in_HSE06": {"columns": "x | Q in u½Å | the cell's energy in eV above its own minimum, of O_i(-1) | of O_i(-2). Brackets mark a point that the curve leaves out, as one charge's electrons are changing their state there or before it, and a dash one that wasn't obtained.", "points": ["-0.84 | -2.89 | 2.626 | (8.410)", "-0.64 | -2.19 | 1.424 | (6.809)", "-0.43 | -1.50 | 0.622 | 5.279", "-0.23 | -0.80 | 0.166 | 3.884", "0.00 | 0.00 | 0.000 | 2.587", "0.25 | 0.86 | 0.171 | 1.503", "0.50 | 1.73 | 0.640 | 0.710", "0.75 | 2.59 | 1.359 | 0.195", "1.00 | 3.46 | 2.291 | 0.000", "1.22 | 4.21 | (2.956) | 0.193", "1.38 | 4.75 | – | 0.641", "1.53 | 5.29 | – | 1.450", "1.68 | 5.79 | – | 2.661"]}, "host_crystal": {"primitive_cell_Å": ["-4.7596 0.0000 0.0000", "2.3798 -4.1219 0.0000", "-2.3798 1.3740 4.3321"], "supercell_matrix": [[-2, -3, -1], [0, 2, -1], [3, 0, -1]], "nearest_image_Å": 12.7, "means_over_directions_in_r²SCAN": {"optical_permittivity": 3.1, "static_permittivity": 10.1, "mean_longitudinal_optical_phonon_meV": 108}, "masses_of_one_band_and_valley_in_HSE06": {"electron": {"density_of_states": 0.38, "harmonic_mean": 0.38}, "hole": {"density_of_states": 2.1, "harmonic_mean": 0.9}}}, "notes_on_the_results": {"notes_with_values_in_HSE06_unless_they_name_another_method": ["O_i(-1) is never the lowest charge (a negative U), by at least 0.42 eV: 0 and -2 are equal at 4.25 eV from the valence band's edge.", "In r²SCAN the carrier changes its orbital on the defect between the minima. The curves keep to one orbital, so barriers beyond that change are less sure."]}, "run_times": ["HSE06 relaxation and search for lower electronic states in our DFT code, 3 runs (191 atoms): 16 to 20 s each on one H200.", "HSE06 in our DFT code: both charges' relaxations, the points of both curves, and the searches for lower electronic states (191 atoms): 116 s on one H200.", "HSE06 relaxation of the perfect supercell, and band edges in the primitive cell, in our DFT code (190 atoms): 22 s on one H200.", "HSE06 electron–phonon couplings with the band edges in our DFT code (191 atoms): 89 s on one H200.", "DD-r²SCAN in our DFT code: both charges' relaxations, the points of both curves, and the searches for lower electronic states (191 atoms): 161 s on one H200.", "DD-r²SCAN relaxation of the perfect supercell, and band edges in the primitive cell, in our DFT code (190 atoms): 14 s on one H200.", "HISS in our DFT code: both charges' relaxations, the points of both curves, and the searches for lower electronic states (191 atoms): 156 s on one H200.", "HISS relaxation of the perfect supercell, and band edges in the primitive cell, in our DFT code (190 atoms): 28 s on one H200.", "r²SCAN in our DFT code: both charges' relaxations, the points of both curves, and the searches for lower electronic states (191 atoms): 639 s on 32 vCPUs (Intel Xeon).", "r²SCAN relaxation of the perfect supercell, and band edges in the primitive cell, in our DFT code (190 atoms): 12 s on 32 vCPUs (AMD EPYC)."]}